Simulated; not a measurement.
{"formula": "NpBe13", "space_group": "Fm-3c", "property": "Mössbauer parameters", "of": {"nucleus": "237Np"}, "method": {"name": "r²SCAN", "program": "dft", "known_error": "In our tests its isomer shifts missed 6 measured ones by 6 mm/s on average, of a range of 92."}, "notes": ["The parameters are for atoms at rest. They are calculated with harder PAW data than usual. Velocities are for the γ ray of 59.54 keV. The coupling is eQVzz, for the ground level's tabulated quadrupole moment Q of +3886 mb (Stone, IAEA, INDC(NDS)-0833, 2021).", "The isomer shift is against NpAl₂, from the density at the nucleus by a straight line that is fitted to the measured shifts of 6 sites. So few sites, of which only one is in a metal, make the known error itself unsure. The one of Np(VI) was missed by 16 mm/s when it was left out of the fit. We haven't compared this nucleus's calculated couplings with measured ones.", "Spin–orbit coupling is left out, which can move the gradients at and beside Np. In our tests it moved some heavy elements' by next to nothing, and Bi's in Bi₂Se₃ by over half.", "The gradients are those of the magnetic state, whose order, uneven filling of the orbitals or slight distortion can give a site a gradient or an asymmetry that the structure's symmetry forbids.", "The remaining notes are on the crystal's structure and ground state.", "A partly filled 5f shell has several states in r²SCAN, and a calculation can end in one that is up to 0.1 eV per atom above the lowest, with another gap and another ranking of the magnetic orders. In our tests, r²SCAN's volumes for metals with moments on uranium, plutonium or americium ran from 6% too small to 15% too large.", "The ground state's moments on neptunium are the spins alone, without the orbital moments that spin–orbit coupling brings. The real moments on neptunium, and their order, may be quite different, and in many such metals they vanish.", "DFT can miss strong correlation in the 5f bands of neptunium, so the real states at the Fermi level may be quite different.", "r²SCAN can give a metal moments that are too large, or that the real one lacks, and can choose the wrong order."], "caution": "The crystal's structure or ground state is in some doubt; see the notes after the results.", "structure": {"cell": {"a": 10.242}, "sites": [["Np", "8a", 0.25, 0.25, 0.25], ["Be", "8b", 0, 0, 0], ["Be", "96i", 0, 0.1141, 0.1761]], "relaxed_in": "r²SCAN", "starting_structure": "a calculated one from the Materials Project"}, "values": {"sites": {"Np": {"isomer_shift_mm_per_s": 6, "quadrupole_coupling_mm_per_s": null}}}, "ground_state": {"method": "r²SCAN", "program": "dft", "energy_above_hull_meV_per_atom": 0, "magnetic_order": "antiferromagnetic"}, "notes_on_the_results": {"notes": ["At Np the calculation gives a quadrupole coupling eQVzz of −0.71 mm/s, from Vzz = −0.36 along ⟨111⟩ and η = 0 (a coarser mesh of k-points changes it by 0.08 mm/s), with Vzz in 10²¹ V/m².", "No quadrupole coupling is given as a value, since the f shell may be partly filled, and this calculation can't be relied on for which of its orbitals are filled.", "No hyperfine field is given, since at Np it usually comes mostly from the 5f electrons' orbital moment, which needs spin–orbit coupling.", "The structure's symmetry would allow no gradient at Np, but the magnetic order, or a distortion too slight to be shown, breaks that symmetry.", "The remaining notes are on the crystal's structure and ground state.", "A distortion to a lower symmetry strains the crystal by up to 0.3% and shifts atoms by up to 0.01 Å, which is averaged out in the structure that is given."]}, "run_times": {"this_property": ["r²SCAN single point with electric field gradients, 2 runs (56 atoms, spin-polarised, 800 eV cutoff): 4.6 min (108 k-points) and 12 min (196 k-points) on 16 vCPUs (AMD EPYC)."]}}